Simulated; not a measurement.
{"material": "amorphous Hf₅₁Al₂₆Ti₂₃ oxide", "nominal_atomic_percent": {"Al": 9.06, "Hf": 17.77, "O": 65.16, "Ti": 8.01}, "how_its_cells_were_made": "The learned potential PET-MAD-S 1.6 cooled 6 melts of about 100 atoms (starting temperature 4000 to 4400 K) at 88 to 97 K/ps, with its pressure corrected to DFT's, to 45% of their starting temperature, and then to 300 K in a few ps. VASP, in r²SCAN+rVV10 without spin, then relaxed each glass's atoms and volume at 0 K. Springs kept the hot anions from pairing. So fast a quench leaves more disorder than a real glass has, and the composition may really crystallise or unmix.", "cell": "Number 1 of 6. One cell's values scatter about the glass's.", "atoms_in_the_cell": {"Al": 10, "Hf": 18, "O": 67, "Ti": 8}, "structure": {"method": "A learned potential's quench, last relaxed in r²SCAN+rVV10 by our DFT code.", "cubic_cell_side_angstrom": 10.724, "positions_angstrom": {"Al": [[6.68, 0.34, 5.51], [9.73, 9.73, 1.57], [4.51, 1.61, 7.74], [1.99, 0.81, 3.87], [10.36, 10.22, 9.24], [5.85, 1.8, 10.51], [10.19, 1.85, 10.56], [10.06, 1.94, 2.47], [9.61, 8.4, 6.95], [9.1, 6.47, 4.49]], "Hf": [[2.96, 4.57, 8.63], [4.65, 0.7, 2.53], [4.42, 3.16, 5.32], [8.62, 1.99, 7.84], [8.35, 7.48, 9.69], [7.44, 5.63, 6.85], [4.94, 7.15, 9.43], [9.37, 0.45, 4.94], [1.3, 8.35, 5.5], [8.02, 3.78, 0.16], [4.01, 10.2, 5.64], [6.61, 8.26, 4.84], [7.59, 3.58, 4.18], [0.37, 6.87, 2.36], [0.16, 3.55, 5.07], [7.23, 6.39, 2.08], [1.17, 7.52, 9.26], [6.37, 9.26, 0.83]], "O": [[6.03, 3.58, 0.22], [3.87, 3.22, 7.42], [3.17, 8.52, 6.47], [7.42, 2.12, 9.56], [1.18, 5.52, 8.9], [0.49, 1.61, 4.07], [4.81, 1.07, 9.32], [4.21, 5.15, 4.98], [1.29, 9.6, 8.99], [2.31, 0.93, 10.25], [6.45, 4.04, 5.84], [8.9, 2.28, 1.08], [9.07, 4.88, 5.33], [4.19, 5.26, 10.06], [5.42, 2.91, 3.46], [9.77, 2.13, 6.1], [6.66, 6.3, 8.64], [8.39, 4.02, 7.79], [9.2, 9.11, 8.5], [6.21, 0.54, 1.06], [2.7, 6.75, 2.42], [9.53, 0.25, 2.83], [9.19, 6.37, 2.64], [5.4, 7.39, 0.7], [7.27, 4.25, 2.21], [5.8, 9.55, 6.27], [5.41, 1.46, 6.28], [8.41, 7.46, 5.99], [0.53, 7.7, 7.24], [8.03, 5.86, 0.22], [4.52, 7.99, 4.29], [2.71, 7.17, 10.48], [0.47, 4.08, 7.03], [3.21, 4.23, 2.17], [8.32, 8.74, 0.95], [10.37, 9.7, 5.93], [5.82, 6.87, 6.26], [3.5, 1.36, 4.61], [0.35, 8.76, 2.03], [4.37, 2.22, 1.08], [9.47, 3.22, 3.52], [9.21, 6.35, 8.15], [2.31, 3.57, 4.95], [0.89, 5.5, 0.94], [0.76, 5.05, 3.66], [7.89, 9.79, 4.72], [9.89, 3.57, 9.81], [2.38, 3.66, 10.35], [2.29, 6.62, 5.06], [10.33, 7.56, 10.35], [7.29, 6.29, 4.17], [3.7, 6.29, 7.8], [5.49, 10.59, 4.11], [2.64, 0.88, 2.26], [3.24, 0.4, 7.36], [4.04, 9.01, 9.28], [5.22, 5.75, 2.41], [2.17, 9.92, 4.52], [0.61, 2.21, 1.22], [10.1, 0.0, 0.17], [10.19, 1.21, 8.81], [7.58, 1.64, 4.53], [7.94, 0.51, 6.81], [6.63, 8.62, 9.69], [6.49, 8.22, 2.72], [10.62, 7.4, 4.4], [4.4, 9.47, 1.85]], "Ti": [[10.19, 4.74, 8.34], [2.61, 5.49, 0.71], [2.55, 5.13, 3.89], [4.38, 7.67, 2.46], [4.01, 6.82, 5.98], [2.43, 2.17, 0.76], [5.16, 3.95, 1.9], [3.02, 10.4, 9.07]]}}, "density": {"method": "The volume that VASP's r²SCAN+rVV10 gave after the learned potential's quench.", "known_error": "It was 4% from the measured density (root mean square) in 45 oxide glasses and dense films.", "g_per_cm3": 6.65}, "thermal_conductivity": {"method": "Calculated by the harmonic theory of Allen and Feldman, in r²SCAN+rVV10 without spin, by our plane-wave PAW DFT code. That relaxed the cell's atoms again at its volume, to 0.003 eV/Å, and found its force constants by perturbation theory, at 500 eV and Γ. They were interpolated to 4×4×4 wavevectors, with the long-ranged forces of the Born charges. A mode's diffusivity sums its couplings to the others by the heat flux, and we gave that sum's delta function a Gaussian's standard deviation of 1.2 meV, which is four spacings of the lower half of the modes. The modes have Bose–Einstein statistics, and the structure is frozen at every temperature. Anharmonicity, the long free paths of sound waves, any electrons' heat and a film's interfaces are left out.", "known_error": "It usually reads low, and it failed its check on films. For about 55 bulk oxide glasses at room temperature, it gave a median 0.8 of the measured value, and 0.65 to 1.1 for eight in ten. About a quarter of those were measured as diffusivities, which we multiplied by our own heat capacities. For 19 oxide and nitride films the median was 0.8 too, but that range was 0.5 to 1.6, and it predicted the changes between one laboratory's films no better than assuming none. In–Zn and In–Ga–Zn oxides read 0.45 to 0.75, and no oxide of Hf or Zr could be checked. Other temperatures are nearly unchecked, and the cold values can be much lower still, as Si₃N₄'s was at 100 K.", "at_300_k_w_per_m_k": 0.836, "along_x_y_and_z_at_300_k_w_per_m_k": [0.811, 0.843, 0.854], "by_temperature_w_per_m_k": {"100 K": 0.36, "150 K": 0.528, "200 K": 0.662, "250 K": 0.762, "300 K": 0.836, "400 K": 0.93, "500 K": 0.984, "600 K": 1.02}}, "dielectric_response": {"method": "Perturbation theory in r²SCAN+rVV10 by our DFT code, on a shifted 2×2×2 mesh, with the ions' part from the harmonic modes at Γ. One soft mode can dominate that part in a cell.", "known_error": "These weren't themselves checked against measurements. In 356 oxide cells both constants were a median 2% above those of a method in VASP, whose static constant erred by about 25% against measured oxides. That one was 1.6 to 1.8 times too high for five of nine films with much La or Zr, and only 0.4 to 0.6 of the four highest measured constants, those of Nb₂O₅, SrTa₂O₆, LaLuO₃ and a bismuth borate.", "electronic_dielectric_constant": 4.15, "static_dielectric_constant": 17.1, "mean_born_charges_e": {"Al": 3.01, "Hf": 4.92, "O": -2.33, "Ti": 4.71}}, "run_times": ["r²SCAN+rVV10 relaxation, perturbation theory with a field and Allen–Feldman sums in our DFT code (103 atoms): 740 s on 16 vCPUs (AMD EPYC)."]}